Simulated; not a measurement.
{"material": "amorphous AlBO₃ on InGaP₂", "family": "amorphous insulators on silicon, germanium and other cubic channels", "design": {"channel": "InGaP2", "host": "B", "guest": "Al", "share": 0.5, "nitrogen": 0}, "what": "one periodic stack of amorphous AlBO₃ and InGaP₂(001), with two interfaces", "formula": "Al32Ga24In24B32O108P40", "method": "A stack is periodic, with two abrupt interfaces on InGaP₂(001), and has no native oxide, interlayer, hydrogen or fixed charge. Both of the channel's faces end in Ga and In. The insulator has just enough extra anions to take the electrons of the faces' cut bonds. The channel is an unstrained, ordered cell of eight atoms, and not a random alloy. The insulator was melted and quenched between the faces by the learned potential PET-MAD, with every mass set to 25 u, under restraints that keep the channel whole, its back bonds free of anions, the anions apart and the film unpolarised. Then r²SCAN relaxed it for up to about eight steps at one k-point, with the channel's inner planes held, and lined up the two sides by the potentials at their atoms. The insulator's edges are medians over 6 cells of the glass alone, which PET-MAD quenched and r²SCAN relaxed. They are from PBE0 with 1/ε∞ of exact exchange, in one snapshot of PET-MAD's zero-point and 300 K vibrations. The channel's edges are HSE06's at r²SCAN's lattice, with the valence edge raised as spin–orbit coupling raises r²SCAN's. The code is our DFT code, but for the channel's lattice and spin–orbit shift and the glass's ε∞, which are VASP's.", "check_against_measurements": {"summary": "This method failed its check, against internal photoemission from one group on 12 channels and photoemission from seven groups on silicon. Between channels, a change in the insulator's conduction edge over the channel's valence edge was 0.68 eV off (root mean square), where 0.5 was allowed and predicting no change gives 0.70. A change of insulator was 0.69 eV off for electrons, against 0.64, and 0.87 for holes, against 0.92. Without silica, both were about twice as far off as predicting no change. Against internal photoemission, the conduction edges of insulators other than silica lay 0.5 eV too low on silicon, on average, and 0.5 eV too high on germanium. Barriers for holes were 0.7 eV too high on average, and Al₂O₃'s and HfO₂'s on silicon 0.9 to 2.3 eV too high. Nine of the alloy channels weren't compared, SiGe among them. The channel's gap, which the barrier for electrons subtracts, is unchecked, as are the density, the permittivity and the bonds.", "properties": {}}, "caveats": ["The potential feels no long-range field, and it sets where the ions near the interface end up, and so the interface's dipole. Melting eight pairs again in r²SCAN moved their mean barriers by up to 0.7 eV, and the standard errors leave that out.", "A stack has a gap if r²SCAN gives it over 0.3 eV at its one k-point. The others are averaged in, and the mean is unsound if they are the majority.", "By our own rule, a cell is partly crystallised if its cations' strongest Bragg peak is over half a perfect crystal's. Glassy ones have 0.15 to 0.4 of it, and some lie between.", "The hybrid's gaps of these glasses can miss those of real films by about 2 eV either way. Silica's is 9.9 eV against a measured 8.9 (Afanas'ev and Stesmans, 2000)."], "this_stack": {"electron_barrier_ev": 3.418, "hole_barrier_ev": 3.32, "r2scan_gap_at_one_k_point_ev": 1.609}, "mean_of_all_stacks": {"electron_barrier_ev": 3.414, "hole_barrier_ev": 3.325, "percent_with_a_gap": 100.0}, "partly_crystallised": false, "strongest_bragg_peak_of_the_cations": 0.149, "mean_atom_of_the_channel_faces": {"bonds_to_insulator_anions": 2.25, "bonds_to_insulator_cations": 0.188, "bonds_along_the_face": 0.0, "share_with_under_four_bonds": 0.0}, "largest_force_left_ev_angstrom": 0.068, "quench_ps": 13.8, "structure_from_learned_potential": {"lattice_angstrom": [[11.355, 0.0, 0.0], [0.0, 11.355, 0.0], [0.0, 0.0, 33.442]], "sites_fractional": [["Ga", 0.9896, 0.9816, 0.415], ["In", 0.2365, 0.1971, 0.4394], ["Ga", 0.9741, 0.4712, 0.4145], ["In", 0.2748, 0.7672, 0.4282], ["Ga", 0.4938, 0.9915, 0.4149], ["In", 0.7313, 0.2259, 0.4292], ["Ga", 0.5078, 0.5093, 0.4097], ["In", 0.7457, 0.7506, 0.4253], ["P", 0.1234, 0.356, 0.3854], ["P", 0.3724, 0.1257, 0.3813], ["P", 0.1215, 0.8618, 0.3809], ["P", 0.3772, 0.6312, 0.3787], ["P", 0.6176, 0.3606, 0.3796], ["P", 0.8767, 0.1235, 0.3817], ["P", 0.616, 0.8661, 0.3786], ["P", 0.8808, 0.6252, 0.3818], ["Ga", 0.9991, 0.2474, 0.3406], ["In", 0.2443, 0.9968, 0.3386], ["Ga", 0.0007, 0.7449, 0.3392], ["In", 0.2422, 0.4919, 0.3402], ["Ga", 0.4955, 0.2467, 0.3388], ["In", 0.7483, 0.9982, 0.3385], ["Ga", 0.4988, 0.7482, 0.3373], ["In", 0.7473, 0.4962, 0.3389], ["P", 0.1144, 0.125, 0.2971], ["P", 0.3856, 0.375, 0.2971], ["P", 0.1144, 0.625, 0.2971], ["P", 0.3856, 0.875, 0.2971], ["P", 0.6144, 0.125, 0.2971], ["P", 0.8856, 0.375, 0.2971], ["P", 0.6144, 0.625, 0.2971], ["P", 0.8856, 0.875, 0.2971], ["Ga", 0.0, 0.0, 0.2546], ["In", 0.25, 0.25, 0.2546], ["Ga", 0.0, 0.5, 0.2546], ["In", 0.25, 0.75, 0.2546], ["Ga", 0.5, 0.0, 0.2546], ["In", 0.75, 0.25, 0.2546], ["Ga", 0.5, 0.5, 0.2546], ["In", 0.75, 0.75, 0.2546], ["P", 0.1144, 0.375, 0.2122], ["P", 0.3856, 0.125, 0.2122], ["P", 0.1144, 0.875, 0.2122], ["P", 0.3856, 0.625, 0.2122], ["P", 0.6144, 0.375, 0.2122], ["P", 0.8856, 0.125, 0.2122], ["P", 0.6144, 0.875, 0.2122], ["P", 0.8856, 0.625, 0.2122], ["Ga", 0.0, 0.25, 0.1698], ["In", 0.25, 0.0, 0.1698], ["Ga", 0.0, 0.75, 0.1698], ["In", 0.25, 0.5, 0.1698], ["Ga", 0.5, 0.25, 0.1698], ["In", 0.75, 0.0, 0.1698], ["Ga", 0.5, 0.75, 0.1698], ["In", 0.75, 0.5, 0.1698], ["P", 0.1144, 0.125, 0.1273], ["P", 0.3856, 0.375, 0.1273], ["P", 0.1144, 0.625, 0.1273], ["P", 0.3856, 0.875, 0.1273], ["P", 0.6144, 0.125, 0.1273], ["P", 0.8856, 0.375, 0.1273], ["P", 0.6144, 0.625, 0.1273], ["P", 0.8856, 0.875, 0.1273], ["Ga", 0.0046, 0.9984, 0.0832], ["In", 0.2508, 0.2479, 0.083], ["Ga", 0.0078, 0.4949, 0.0848], ["In", 0.255, 0.746, 0.0854], ["Ga", 0.5022, 0.0088, 0.0838], ["In", 0.7508, 0.2444, 0.0831], ["Ga", 0.502, 0.5017, 0.0861], ["In", 0.7539, 0.7485, 0.0831], ["P", 0.1248, 0.3801, 0.0396], ["P", 0.3948, 0.1384, 0.0385], ["P", 0.1386, 0.883, 0.0415], ["P", 0.3909, 0.6212, 0.0428], ["P", 0.6246, 0.3908, 0.0434], ["P", 0.8863, 0.1179, 0.0394], ["P", 0.625, 0.8895, 0.0421], ["P", 0.9056, 0.6268, 0.0424], ["Ga", 0.9906, 0.2618, 0.0008], ["In", 0.3017, 0.9742, 0.997], ["Ga", 0.0479, 0.7362, 0.0028], ["In", 0.2652, 0.5059, 0.9936], ["Ga", 0.5025, 0.2962, 0.9973], ["In", 0.7804, 0.9763, 0.991], ["Ga", 0.5058, 0.7591, 0.0069], ["In", 0.7918, 0.4792, 0.0025], ["O", 0.3704, 0.0183, 0.8137], ["O", 0.6765, 0.4897, 0.4988], ["Al", 0.6651, 0.9671, 0.5598], ["O", 0.0992, 0.3618, 0.8866], ["O", 0.2285, 0.779, 0.902], ["O", 0.2924, 0.5699, 0.5983], ["B", 0.878, 0.0911, 0.5355], ["O", 0.8365, 0.6447, 0.5961], ["Al", 0.7298, 0.7378, 0.6265], ["O", 0.2423, 0.7963, 0.6418], ["O", 0.4237, 0.4283, 0.5676], ["B", 0.8229, 0.0784, 0.7665], ["Al", 0.0362, 0.851, 0.5588], ["O", 0.2898, 0.8474, 0.7634], ["O", 0.7834, 0.8561, 0.9348], ["B", 0.0743, 0.3024, 0.849], ["Al", 0.0732, 0.0554, 0.4971], ["O", 0.9811, 0.6076, 0.8173], ["O", 0.4162, 0.1723, 0.8812], ["O", 0.5674, 0.7848, 0.9148], ["O", 0.0748, 0.8055, 0.6831], ["O", 0.6032, 0.5723, 0.92], ["B", 0.261, 0.8718, 0.879], ["O", 0.8929, 0.6738, 0.9389], ["B", 0.6059, 0.6795, 0.937], ["B", 0.6741, 0.575, 0.8153], ["Al", 0.5385, 0.1423, 0.4927], ["Al", 0.9391, 0.5377, 0.6193], ["Al", 0.5932, 0.0997, 0.7267], ["Al", 0.0294, 0.0778, 0.8113], ["O", 0.6295, 0.0836, 0.5917], ["Al", 0.2369, 0.9772, 0.7389], ["Al", 0.8648, 0.3038, 0.5758], ["O", 0.5688, 0.9995, 0.5181], ["O", 0.6416, 0.6353, 0.6499], ["O", 0.3112, 0.3279, 0.5168], ["B", 0.3929, 0.5105, 0.5978], ["Al", 0.9339, 0.4257, 0.7046], ["B", 0.1846, 0.8573, 0.6697], ["O", 0.9602, 0.125, 0.6408], ["B", 0.3917, 0.4664, 0.7709], ["Al", 0.028, 0.6147, 0.7647], ["B", 0.9241, 0.6345, 0.9016], ["O", 0.3847, 0.4708, 0.7304], ["O", 0.8952, 0.2865, 0.6987], ["O", 0.7216, 0.1983, 0.6534], ["Al", 0.5162, 0.395, 0.7273], ["O", 0.9966, 0.9678, 0.5913], ["O", 0.6087, 0.2093, 0.9689], ["O", 0.453, 0.4558, 0.8694], ["O", 0.8911, 0.145, 0.5736], ["O", 0.8777, 0.3572, 0.5248], ["O", 0.2015, 0.4631, 0.9359], ["O", 0.2169, 0.2559, 0.9336], ["B", 0.8527, 0.8978, 0.679], ["B", 0.1317, 0.568, 0.478], ["O", 0.8973, 0.7708, 0.5417], ["Al", 0.9761, 0.364, 0.4852], ["O", 0.4959, 0.4588, 0.4624], ["Al", 0.3994, 0.7766, 0.9195], ["O", 0.6693, 0.0314, 0.9406], ["Al", 0.1928, 0.6222, 0.9172], ["O", 0.9334, 0.1119, 0.7718], ["O", 0.1397, 0.7502, 0.5666], ["O", 0.8452, 0.7858, 0.6608], ["O", 0.4914, 0.248, 0.5386], ["O", 0.0674, 0.1503, 0.9695], ["O", 0.0155, 0.4847, 0.7407], ["O", 0.8045, 0.9943, 0.5316], ["O", 0.9195, 0.9173, 0.7117], ["O", 0.3684, 0.9182, 0.8933], ["Al", 0.6026, 0.291, 0.6653], ["O", 0.5747, 0.0388, 0.8651], ["O", 0.2198, 0.5699, 0.8654], ["B", 0.6552, 0.7404, 0.5142], ["Al", 0.3698, 0.0642, 0.913], ["B", 0.5216, 0.1528, 0.8631], ["Al", 0.871, 0.8731, 0.4979], ["O", 0.7761, 0.6376, 0.8053], ["O", 0.628, 0.5997, 0.4395], ["O", 0.4207, 0.7108, 0.8502], ["O", 0.0218, 0.5136, 0.4695], ["O", 0.5647, 0.625, 0.81], ["Al", 0.8528, 0.1532, 0.6801], ["O", 0.2071, 0.5043, 0.5025], ["O", 0.5847, 0.0972, 0.4425], ["O", 0.216, 0.958, 0.688], ["O", 0.3763, 0.116, 0.4831], ["O", 0.9438, 0.9716, 0.8374], ["Al", 0.6165, 0.9708, 0.8188], ["O", 0.945, 0.3992, 0.6021], ["O", 0.3669, 0.6208, 0.9274], ["B", 0.1863, 0.7903, 0.7641], ["O", 0.2359, 0.0546, 0.9418], ["B", 0.8179, 0.6953, 0.5586], ["O", 0.4174, 0.8791, 0.4493], ["Al", 0.6594, 0.0509, 0.6438], ["O", 0.5627, 0.2525, 0.7155], ["O", 0.4798, 0.5253, 0.6261], ["O", 0.4314, 0.4091, 0.9647], ["O", 0.896, 0.5405, 0.6707], ["O", 0.8879, 0.3515, 0.4419], ["O", 0.3384, 0.9436, 0.5238], ["O", 0.1991, 0.0979, 0.5204], ["B", 0.4199, 0.0495, 0.7774], ["B", 0.1712, 0.359, 0.9192], ["O", 0.6832, 0.4633, 0.8277], ["O", 0.8452, 0.6403, 0.8711], ["O", 0.6257, 0.6908, 0.977], ["O", 0.8847, 0.891, 0.4449], ["O", 0.7952, 0.9917, 0.6626], ["O", 0.3948, 0.8285, 0.972], ["O", 0.4982, 0.3985, 0.7815], ["B", 0.2137, 0.3848, 0.504], ["O", 0.1634, 0.679, 0.7727], ["B", 0.5152, 0.73, 0.8248], ["B", 0.868, 0.6278, 0.8309], ["B", 0.1664, 0.1552, 0.9483], ["O", 0.5659, 0.0275, 0.6826], ["O", 0.5574, 0.8338, 0.8139], ["B", 0.6, 0.5165, 0.4699], ["O", 0.1268, 0.313, 0.4867], ["O", 0.5392, 0.76, 0.5143], ["O", 0.8905, 0.3588, 0.9744], ["B", 0.2528, 0.9928, 0.8171], ["Al", 0.3599, 0.5672, 0.8452], ["O", 0.9604, 0.7145, 0.7296], ["O", 0.5447, 0.0525, 0.7764], ["B", 0.9584, 0.0697, 0.6065], ["O", 0.7449, 0.9099, 0.8566], ["O", 0.5773, 0.2374, 0.8422], ["O", 0.0923, 0.8711, 0.7513], ["O", 0.0581, 0.6287, 0.6322], ["Al", 0.7197, 0.3577, 0.5178], ["O", 0.0337, 0.5928, 0.8961], ["O", 0.065, 0.1864, 0.846], ["B", 0.5787, 0.1041, 0.9539], ["O", 0.3255, 0.5108, 0.799], ["O", 0.1594, 0.6697, 0.461], ["O", 0.6725, 0.2371, 0.4895], ["O", 0.3617, 0.0728, 0.7439], ["B", 0.406, 0.3408, 0.5415], ["O", 0.1523, 0.656, 0.9707], ["Al", 0.5795, 0.2328, 0.5837], ["O", 0.1723, 0.0412, 0.7908], ["Al", 0.1942, 0.6857, 0.6094], ["Al", 0.6671, 0.9139, 0.9035], ["O", 0.4671, 0.0606, 0.9528], ["O", 0.7089, 0.6746, 0.5435], ["O", 0.9408, 0.1342, 0.5047], ["O", 0.2065, 0.9245, 0.8477], ["Al", 0.9745, 0.6827, 0.6762], ["O", 0.1021, 0.0679, 0.4457], ["O", 0.0225, 0.9153, 0.51], ["O", 0.6864, 0.8578, 0.5964], ["B", 0.8673, 0.7871, 0.9499], ["B", 0.8297, 0.9614, 0.8332], ["Al", 0.5519, 0.3852, 0.8333], ["O", 0.929, 0.8357, 0.9809], ["O", 0.7556, 0.1039, 0.7334], ["B", 0.0114, 0.8339, 0.722], ["Al", 0.4668, 0.498, 0.9215], ["O", 0.7306, 0.7965, 0.4871], ["O", 0.7664, 0.0098, 0.7984], ["O", 0.0604, 0.3879, 0.8216], ["B", 0.569, 0.5421, 0.6517], ["O", 0.5918, 0.4475, 0.6808], ["B", 0.3054, 0.0512, 0.5112], ["Al", 0.0825, 0.516, 0.8504], ["O", 0.7078, 0.3144, 0.5692], ["O", 0.5104, 0.2705, 0.6263], ["Al", 0.4636, 0.8882, 0.5013]]}, "structure_after_r2scan": {"lattice_angstrom": [[11.355, 0.0, 0.0], [0.0, 11.355, 0.0], [0.0, 0.0, 33.442]], "sites_fractional": [["Ga", 0.9828, 0.9791, 0.4183], ["In", 0.227, 0.1916, 0.4405], ["Ga", 0.964, 0.469, 0.4165], ["In", 0.2677, 0.766, 0.4286], ["Ga", 0.4877, 0.9905, 0.4154], ["In", 0.7218, 0.2247, 0.4313], ["Ga", 0.5059, 0.5095, 0.4108], ["In", 0.7423, 0.7499, 0.4274], ["P", 0.1174, 0.3547, 0.388], ["P", 0.3669, 0.1259, 0.3821], ["P", 0.1152, 0.8627, 0.382], ["P", 0.3747, 0.6313, 0.3797], ["P", 0.6138, 0.3597, 0.3804], ["P", 0.8724, 0.1229, 0.3842], ["P", 0.6131, 0.8651, 0.3799], ["P", 0.8772, 0.6256, 0.3827], ["Ga", 0.9967, 0.2452, 0.3414], ["In", 0.2419, 0.9947, 0.3389], ["Ga", 0.9987, 0.7438, 0.3392], ["In", 0.24, 0.4893, 0.3413], ["Ga", 0.4929, 0.2449, 0.3389], ["In", 0.7471, 0.997, 0.3393], ["Ga", 0.4974, 0.7471, 0.3376], ["In", 0.7456, 0.4949, 0.3394], ["P", 0.1144, 0.125, 0.2971], ["P", 0.3856, 0.375, 0.2971], ["P", 0.1144, 0.625, 0.2971], ["P", 0.3856, 0.875, 0.2971], ["P", 0.6144, 0.125, 0.2971], ["P", 0.8856, 0.375, 0.2971], ["P", 0.6144, 0.625, 0.2971], ["P", 0.8856, 0.875, 0.2971], ["Ga", 0.0, 0.0, 0.2546], ["In", 0.25, 0.25, 0.2546], ["Ga", 0.0, 0.5, 0.2546], ["In", 0.25, 0.75, 0.2546], ["Ga", 0.5, 0.0, 0.2546], ["In", 0.75, 0.25, 0.2546], ["Ga", 0.5, 0.5, 0.2546], ["In", 0.75, 0.75, 0.2546], ["P", 0.1144, 0.375, 0.2122], ["P", 0.3856, 0.125, 0.2122], ["P", 0.1144, 0.875, 0.2122], ["P", 0.3856, 0.625, 0.2122], ["P", 0.6144, 0.375, 0.2122], ["P", 0.8856, 0.125, 0.2122], ["P", 0.6144, 0.875, 0.2122], ["P", 0.8856, 0.625, 0.2122], ["Ga", 0.0, 0.25, 0.1698], ["In", 0.25, 0.0, 0.1698], ["Ga", 0.0, 0.75, 0.1698], ["In", 0.25, 0.5, 0.1698], ["Ga", 0.5, 0.25, 0.1698], ["In", 0.75, 0.0, 0.1698], ["Ga", 0.5, 0.75, 0.1698], ["In", 0.75, 0.5, 0.1698], ["P", 0.1144, 0.125, 0.1273], ["P", 0.3856, 0.375, 0.1273], ["P", 0.1144, 0.625, 0.1273], ["P", 0.3856, 0.875, 0.1273], ["P", 0.6144, 0.125, 0.1273], ["P", 0.8856, 0.375, 0.1273], ["P", 0.6144, 0.625, 0.1273], ["P", 0.8856, 0.875, 0.1273], ["Ga", 0.0049, 0.0004, 0.0843], ["In", 0.25, 0.249, 0.0831], ["Ga", 0.0061, 0.4962, 0.0869], ["In", 0.2502, 0.751, 0.0842], ["Ga", 0.4968, 0.0118, 0.0846], ["In", 0.7441, 0.2526, 0.083], ["Ga", 0.5, 0.5035, 0.0848], ["In", 0.7494, 0.7497, 0.0851], ["P", 0.1229, 0.3861, 0.0423], ["P", 0.3931, 0.1397, 0.0381], ["P", 0.1334, 0.8918, 0.0402], ["P", 0.3842, 0.6219, 0.0422], ["P", 0.6227, 0.3961, 0.0403], ["P", 0.8879, 0.1265, 0.043], ["P", 0.6164, 0.8879, 0.0452], ["P", 0.8987, 0.6258, 0.047], ["Ga", 0.993, 0.2686, 0.0039], ["In", 0.2959, 0.9872, 0.9929], ["Ga", 0.0311, 0.7402, 0.0083], ["In", 0.2513, 0.5089, 0.9931], ["Ga", 0.4996, 0.2925, 0.9956], ["In", 0.7775, 0.9799, 0.0024], ["Ga", 0.4965, 0.7628, 0.0074], ["In", 0.7946, 0.4888, 0.0003], ["O", 0.3226, 0.0431, 0.8213], ["O", 0.6701, 0.4892, 0.5013], ["Al", 0.6443, 0.968, 0.5634], ["O", 0.0469, 0.401, 0.8836], ["O", 0.2094, 0.7976, 0.9101], ["O", 0.2525, 0.5522, 0.6028], ["B", 0.8612, 0.0871, 0.5395], ["O", 0.8092, 0.6435, 0.6005], ["Al", 0.6994, 0.7375, 0.6292], ["O", 0.2143, 0.7708, 0.6527], ["O", 0.3946, 0.4264, 0.569], ["B", 0.7771, 0.0961, 0.7705], ["Al", 0.0126, 0.8487, 0.5657], ["O", 0.236, 0.8446, 0.7805], ["O", 0.7972, 0.8181, 0.9235], ["B", 0.0506, 0.3417, 0.8434], ["Al", 0.0605, 0.0528, 0.5018], ["O", 0.9267, 0.6034, 0.827], ["O", 0.3914, 0.2304, 0.8897], ["O", 0.5571, 0.7814, 0.9173], ["O", 0.0396, 0.7972, 0.6906], ["O", 0.5772, 0.568, 0.9247], ["B", 0.2358, 0.8938, 0.8875], ["O", 0.8728, 0.6447, 0.9525], ["B", 0.5908, 0.6759, 0.9398], ["B", 0.6395, 0.6159, 0.8229], ["Al", 0.5255, 0.1417, 0.4941], ["Al", 0.9048, 0.5335, 0.6251], ["Al", 0.5456, 0.11, 0.731], ["Al", 0.9854, 0.1052, 0.8137], ["O", 0.6029, 0.0825, 0.5959], ["Al", 0.1926, 0.9667, 0.7487], ["Al", 0.8453, 0.3004, 0.5791], ["O", 0.5525, 0.0005, 0.5208], ["O", 0.6095, 0.6368, 0.6523], ["O", 0.2999, 0.3302, 0.5138], ["B", 0.3591, 0.5045, 0.5996], ["Al", 0.8816, 0.4262, 0.7108], ["B", 0.1567, 0.837, 0.6792], ["O", 0.9211, 0.1189, 0.6469], ["B", 0.3592, 0.5039, 0.7701], ["Al", 0.9658, 0.6148, 0.7737], ["B", 0.9019, 0.6187, 0.9126], ["O", 0.3404, 0.4891, 0.7303], ["O", 0.8578, 0.2852, 0.7033], ["O", 0.6816, 0.1994, 0.659], ["Al", 0.469, 0.4071, 0.7274], ["O", 0.9683, 0.9624, 0.5988], ["O", 0.615, 0.1979, 0.9722], ["O", 0.4253, 0.4808, 0.8683], ["O", 0.8722, 0.1417, 0.5778], ["O", 0.864, 0.3556, 0.5288], ["O", 0.1674, 0.4699, 0.9364], ["O", 0.1531, 0.2638, 0.9211], ["B", 0.8147, 0.8975, 0.6834], ["B", 0.1187, 0.5723, 0.478], ["O", 0.8775, 0.769, 0.5468], ["Al", 0.9605, 0.3706, 0.4884], ["O", 0.4923, 0.4586, 0.4635], ["Al", 0.3829, 0.7821, 0.9192], ["O", 0.6745, 0.0082, 0.9486], ["Al", 0.1701, 0.6391, 0.9219], ["O", 0.8906, 0.1221, 0.7728], ["O", 0.1126, 0.7467, 0.5761], ["O", 0.8103, 0.7855, 0.6653], ["O", 0.4745, 0.2499, 0.54], ["O", 0.0941, 0.1614, 0.9801], ["O", 0.9344, 0.4845, 0.7524], ["O", 0.7859, 0.992, 0.5357], ["O", 0.8836, 0.9175, 0.7157], ["O", 0.3494, 0.932, 0.8963], ["Al", 0.562, 0.2936, 0.6682], ["O", 0.5143, 0.0864, 0.868], ["O", 0.1974, 0.5955, 0.8693], ["B", 0.6403, 0.7395, 0.5157], ["Al", 0.3827, 0.0836, 0.9078], ["B", 0.4843, 0.2065, 0.8655], ["Al", 0.8575, 0.8716, 0.5021], ["O", 0.7363, 0.6877, 0.8282], ["O", 0.6262, 0.5981, 0.441], ["O", 0.3951, 0.7335, 0.8611], ["O", 0.007, 0.5187, 0.4715], ["O", 0.5303, 0.6626, 0.8155], ["Al", 0.8128, 0.153, 0.6846], ["O", 0.198, 0.5077, 0.5006], ["O", 0.5747, 0.0962, 0.4447], ["O", 0.1929, 0.9344, 0.6983], ["O", 0.3627, 0.1136, 0.4849], ["O", 0.8987, 0.0125, 0.8448], ["Al", 0.5716, 0.0079, 0.8268], ["O", 0.9138, 0.3942, 0.6094], ["O", 0.3429, 0.6248, 0.9318], ["B", 0.1317, 0.7894, 0.7775], ["O", 0.2479, 0.0882, 0.9405], ["B", 0.7958, 0.6942, 0.5626], ["O", 0.4082, 0.8802, 0.4498], ["Al", 0.6189, 0.0528, 0.649], ["O", 0.5121, 0.2616, 0.7181], ["O", 0.4475, 0.5314, 0.6263], ["O", 0.4131, 0.4027, 0.9645], ["O", 0.8546, 0.5398, 0.676], ["O", 0.875, 0.3533, 0.4449], ["O", 0.3233, 0.9396, 0.5245], ["O", 0.1876, 0.098, 0.5242], ["B", 0.3721, 0.0636, 0.784], ["B", 0.1221, 0.3775, 0.9157], ["O", 0.654, 0.499, 0.826], ["O", 0.8133, 0.5961, 0.8865], ["O", 0.6224, 0.6955, 0.9786], ["O", 0.8785, 0.8894, 0.4493], ["O", 0.7517, 0.99, 0.6686], ["O", 0.3878, 0.8342, 0.9725], ["O", 0.4647, 0.4325, 0.7806], ["B", 0.1998, 0.388, 0.5031], ["O", 0.0978, 0.6809, 0.7876], ["B", 0.4819, 0.7631, 0.8333], ["B", 0.8246, 0.6262, 0.8469], ["B", 0.1627, 0.1737, 0.9476], ["O", 0.5218, 0.0356, 0.6872], ["O", 0.5154, 0.8695, 0.8233], ["B", 0.5962, 0.5157, 0.4714], ["O", 0.1079, 0.3169, 0.4903], ["O", 0.5248, 0.7599, 0.5143], ["O", 0.8967, 0.364, 0.9755], ["B", 0.2064, 0.0099, 0.826], ["Al", 0.3333, 0.594, 0.8473], ["O", 0.9155, 0.7145, 0.7356], ["O", 0.4963, 0.0749, 0.7821], ["B", 0.9276, 0.0653, 0.6122], ["O", 0.6985, 0.9534, 0.8641], ["O", 0.547, 0.276, 0.8412], ["O", 0.0479, 0.8701, 0.7585], ["O", 0.0238, 0.6207, 0.64], ["Al", 0.7059, 0.3553, 0.5203], ["O", 0.0142, 0.6275, 0.9006], ["O", 0.0232, 0.2294, 0.8399], ["B", 0.585, 0.0932, 0.9563], ["O", 0.3081, 0.5671, 0.7977], ["O", 0.1445, 0.6748, 0.461], ["O", 0.6599, 0.2355, 0.4919], ["O", 0.3125, 0.0683, 0.7502], ["B", 0.3876, 0.341, 0.5414], ["O", 0.1341, 0.6618, 0.9754], ["Al", 0.5577, 0.2325, 0.5858], ["O", 0.1242, 0.046, 0.7981], ["Al", 0.1619, 0.6713, 0.6172], ["Al", 0.6714, 0.8927, 0.9117], ["O", 0.4732, 0.0598, 0.9494], ["O", 0.6886, 0.6741, 0.5463], ["O", 0.9265, 0.1288, 0.5094], ["O", 0.1683, 0.9498, 0.8595], ["Al", 0.935, 0.6805, 0.6818], ["O", 0.093, 0.0631, 0.4504], ["O", 0.0075, 0.9144, 0.5171], ["O", 0.6607, 0.8561, 0.5988], ["B", 0.8482, 0.7668, 0.9545], ["B", 0.7852, 0.0003, 0.8401], ["Al", 0.5231, 0.4213, 0.8308], ["O", 0.8915, 0.8288, 0.9864], ["O", 0.7079, 0.1136, 0.7376], ["B", 0.9712, 0.8317, 0.7277], ["Al", 0.4388, 0.4997, 0.9224], ["O", 0.7201, 0.7935, 0.4896], ["O", 0.7206, 0.0434, 0.8053], ["O", 0.0784, 0.4277, 0.8177], ["B", 0.5347, 0.5454, 0.6526], ["O", 0.5512, 0.4514, 0.6824], ["B", 0.2915, 0.049, 0.5131], ["Al", 0.061, 0.5458, 0.853], ["O", 0.689, 0.3095, 0.5715], ["O", 0.4813, 0.2742, 0.6266], ["Al", 0.4504, 0.8888, 0.5018]]}, "definitions": "The barrier for holes is the channel's valence edge less the insulator's, and that for electrons is the insulator's conduction edge less the channel's. By our own rule, the glass's valence edge passes over one filled level for every 20 anions, which in oxides usually puts it 0.2 to 0.7 eV under the highest, and with nitrogen can put it further. Its conduction edge passes over up to as many empty levels that are spread over fewer than ten atoms.", "run_times": ["r²SCAN and HSE06 on the channel's crystal in our DFT code (8 atoms): 85 s on 16 vCPUs (Intel Xeon).", "melt, quench and vibrations of the glass with PET-MAD, 6 runs (130 atoms): 977 to 2,703 s each on 4 vCPUs (AMD EPYC, Intel Xeon).", "r²SCAN relaxation of the glass in our DFT code, 6 runs (130 atoms): 220 to 573 s each on 16 vCPUs (AMD EPYC, Intel Xeon).", "levels of the glass in our DFT code, once with HSE06 and twice with dielectric-dependent PBE0, 6 runs (130 atoms): 246 to 554 s each on 16 vCPUs (AMD EPYC, Intel Xeon).", "melt and quench of the insulator on the channel with PET-MAD, 10 runs (260 atoms): 550 to 1,714 s each on 16 vCPUs (AMD EPYC, Intel Xeon).", "r²SCAN relaxation of the stack in our DFT code, 10 runs (260 atoms): 220 to 495 s each on 16 vCPUs (AMD EPYC, Intel Xeon)."]}